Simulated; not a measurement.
{"formula": "MgCu", "space_group": "Pm-3m", "property": "Bader charges", "method": {"name": "r²SCAN, with Bader's analysis of the density", "program": "our DFT code", "known_error": "In our tests on over 100 crystals, our DFT code's and VASP's mean charges of an element differed by 0.01 e in the median, and by about 0.3 e at most, in perchlorates, where our DFT code's match a calculation with all the electrons."}, "notes": ["A Bader charge is not an oxidation state: in a salt it's usually smaller, and in an alloy it also counts how the atoms share the space.", "Our own script averages the atoms' charges, and gives any maximum of the density on a bond between two like atoms of a non-metal or metalloid to those atoms.", "Electrons between the atoms, as in an electride, count as an atom's unless the density has a maximum there."], "caution": "The crystal's structure or ground state is in some doubt; see the notes after the results.", "values": {"mean_charges_e": {"Mg": 1.55, "Cu": -1.55}, "mean_basin_volumes_Å3": {"Mg": 5.8, "Cu": 24.5}}, "structure": {"cell": {"a": 3.119}, "sites": [["Mg", "1a", 0, 0, 0], ["Cu", "1b", 0.5, 0.5, 0.5]], "relaxed_in": "r²SCAN", "starting_structure": "a calculated one from the Materials Project"}, "ground_state": {"method": "r²SCAN", "program": "our DFT code", "energy_above_hull_meV_per_atom": 50, "magnetic_order": "none"}, "notes_on_the_results": {"notes": ["The remaining notes are on the crystal's structure and ground state.", "Learned potentials relaxed some other structures of this formula and put them higher, and DFT didn't calculate them, so one may still be lower."]}, "run_times": {"this_property": ["Our DFT code, r²SCAN single point with Bader charges (2 atoms, 6,912 k-points): 6 s on 4 vCPUs (Intel Xeon)."]}}